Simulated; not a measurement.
{"formula": "Hf(BH4)4", "space_group": "P-43m", "property": "spin–orbit splittings at the band edges", "method": {"name": "r²SCAN with spin–orbit coupling", "program": "dft", "known_error": "In our tests on 11 semiconductors with no atom heavier than tellurium, r²SCAN's split-off energies were typically 5% under the measured ones (in Carrier and Wei, arXiv:cond-mat/0403409), while its gaps are usually too narrow, and its spin splittings have had only one test against measurement (Sakano et al., arXiv:1205.3005)."}, "notes": ["The bands, and so the gap, were made self-consistent with spin–orbit coupling, with no atom moved.", "The remaining notes are on the crystal's structure and ground state.", "In a crystal of molecules, the gap in r²SCAN+rVV10 was typically 35 to 45% narrower than by G₀W₀ in our tests."], "structure": {"cell": {"a": 5.74}, "sites": [["Hf", "1a", 0, 0, 0], ["B", "4e", 0.2293, 0.2293, 0.2293], ["H", "4e", 0.3485, 0.3485, 0.3485], ["H", "12i", 0.2606, 0.2606, 0.0171]], "relaxed_in": "r²SCAN+rVV10", "starting_structure": "a calculated one from the Materials Project"}, "values": {"r²SCAN_gap_without_the_coupling_eV": 5.87, "r²SCAN_gap_with_the_coupling_eV": 5.83, "valence_top_at": "M", "conduction_bottom_at": "M", "valence_spin_splitting_meV": 0, "valence_spin_splitting_coefficient_α_eV_Å": "under 0.05", "conduction_spin_splitting_meV": 0, "conduction_spin_splitting_coefficient_α_eV_Å": "under 0.05"}, "ground_state": {"method": "r²SCAN+rVV10", "program": "dft", "energy_above_hull_meV_per_atom": 0, "magnetic_order": "none"}, "notes_on_the_results": {"notes": ["Without the coupling, neither edge is a threefold level that lies clear of the other bands, so no split-off energy is given.", "Spins at the valence edge: the band's two branches lie within 1 meV of each other. Near M they have no splitting that is linear in k, or one with a coefficient under 0.05 eV Å.", "Spins at the conduction edge: the band's two branches lie within 1 meV of each other. Near M they have no splitting that is linear in k, or one with a coefficient under 0.05 eV Å. The fit gives about 0.031, which is too small to be resolved here."]}, "run_times": {"this_property": ["r²SCAN single point, 2 runs (21 atoms): 5 s (54 k-points) and 8 s (256 k-points) on 4 vCPUs (AMD EPYC).", "r²SCAN single point with band energies, 3 runs (21 atoms, 54 k-points): from 8 s (bands at 19 k-points) to 10 s (bands at 34 k-points) on 4 vCPUs (AMD EPYC), summing to 28 s.", "r²SCAN+SOC single point with band energies (21 atoms, 54 k-points, with a search for the band edges over many further k-points): 10 s on 16 vCPUs (AMD EPYC).", "Together these used 5.4 vCPU-minutes."]}}